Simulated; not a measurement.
{"formula": "CaPd4Au8", "space_group": "I4/mmm", "property": "optical response and colour of a metal", "method": {"name": "r²SCAN", "program": "dft", "known_error": "In our tests on 21 metals, its reflectance near 633 nm missed the measured one by 4 percentage points in the median, but by 19 to 28 in copper, TiN and AuAl₂, and in an earlier test by 38 in VN."}, "notes": ["The spectrum is that of independent particles, without local fields or spin–orbit coupling. The free electrons' damping isn't calculated, but taken as 0.1 eV. The transitions between bands are smeared by 0.1 eV, and their lifetimes, which would smooth peaks and dips, are left out.", "A reflectance is a flat surface's at normal incidence, and the colour is that of its mirror reflection in daylight. They and ε are means over polarisations. The film is free-standing and has that mean ε, and the sunlight is AM1.5G. The sphere is far smaller than the wavelength, and a value for a range is a mean over photon energy.", "r²SCAN puts the filled d bands of Au too high, so any transitions from them begin too low, in a true metal by some tenths of an eV.", "The lowest plasmon is taken as the first energy at which ε₁ rises through zero with an ε₂ under 2, or under 5 if that zero is sharp."], "structure": {"cell": {"a": 9.217, "c": 5.558}, "sites": [["Ca", "2a", 0, 0, 0], ["Pd", "8f", 0.25, 0.25, 0.25], ["Au", "8i", 0.336, 0, 0], ["Au", "8j", 0.2795, 0.5, 0]], "relaxed_in": "r²SCAN", "starting_structure": "a calculated one from the Alexandria database"}, "values": {"unscreened_plasma_energy_of_free_electrons_eV": 4.89, "least_unscreened_plasma_energy_over_polarisations_eV": 4.5, "polarisation_of_plasmon_and_onset": "across c", "lowest_plasmon_eV": null, "interband_onset_eV": null, "reflectance_percent": {"450 nm": 50, "550 nm": 52, "633 nm": 53, "650 nm": 55}, "permittivity_at_633_nm": {"ε1": -3.4, "ε2": 14}, "interband_ε2": {"0.5 eV": 92, "0.75 eV": 53, "1 eV": 28, "1.25 eV": 20, "1.5 eV": 17, "2 eV": 14, "3 eV": 11, "5 eV": 4.6}, "plasmonic_quality_−ε1/ε2_at_633_nm": 0.25, "colour_CIELAB": {"L*": 77, "a*": 0, "b*": 2, "C*": 2}, "sunlight_absorbed_by_an_opaque_piece_percent": 37, "daylight_through_a_10_nm_film_percent": 30, "width_of_hyperbolic_range_eV": 0.0, "absorption_of_a_small_sphere_in_water_um2_per_um3": {"400 to 700 nm": 20, "700 to 1350 nm": 6.1}, "mean_interband_ε2_from_800_to_2500_nm": 38}, "ground_state": {"method": "r²SCAN", "program": "dft", "energy_above_hull_meV_per_atom": 32, "magnetic_order": "none"}, "notes_on_the_results": {"notes": ["The free electrons' plasma energy is 4.89 eV (5.1 across c and 4.5 along c). The plasmon is given for light polarised across c, where the crystal conducts best. That polarisation's ε₁ first rises through zero at 7.18 eV, but with an ε₂ of 2.7 that is too damped to count as a plasmon. With such a loss a zero counts only if its width is under a fifth of its energy, and this one's width is 2.44 eV. That polarisation has no plasmon up to 24 eV.", "For light polarised across c, the ε₂ of the transitions between bands is already over 1 at 0.3 eV, the lowest energy that is looked at, so no onset is given.", "At 633 nm, depending on the polarisation, it reflects 55% across c and 51% along c, a contrast of 4 points.", "The absorption of a small sphere of it in water has no strong, clear peak between 0.5 and 5 eV, but rises to 100 μm² per μm³ by 5 eV. The sphere's plasmon needs ε₁ near −3.5 and a small ε₂.", "From 6.81 eV to 7.17 eV, ε₁ is negative for one polarisation and positive for another. But to count as hyperbolic it has to be larger in size than ε₂ in both, and no such range is 0.05 eV wide. Within that stretch it comes nearest at 7.07 eV, where ε is −0.26 + 2.8i across c and 0.26 + 2.8i along c."]}, "run_times": {"this_property": ["r²SCAN single point with independent-particle optics (13 atoms, 256 k-points, 128-point k-mesh for the optics, 213 bands, k·p interpolation between the k-points): 3.0 min on 4 vCPUs (AMD EPYC)."]}}